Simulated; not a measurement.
{"formula": "MgPd8Te2", "space_group": "P-1", "property": "relaxed structure and formation energy", "method": {"name": "r²SCAN", "program": "our DFT code", "known_error": "On alloys and other crystals with few anions or none in our tests, it missed measured formation enthalpies by 0.05 eV per atom and volumes by 1.5% on average. Its competing phases and elements may have used any of our builds. Put on one zero, their energies agreed within 0.13 meV per atom in nine of ten, but about one magnetic run in fifty ended in another state."}, "notes": ["A learned potential took the relaxation's first steps, and DFT finished it. No distortion of lower symmetry was looked for, except any that an order of spins or orbitals brings, so the crystal may be unstable against one.", "The values with spin–orbit coupling rest on a further run, with no atom moved. All the others leave it out. In our tests on six compounds, our DFT code and VASP differed by 0.01 eV per atom on average in the coupling's effect on the formation energy.", "The hull is built from a list of measured and predicted phases of these elements, in the same method. Most of those were relaxed by a learned potential and then loosely by DFT, which in a few left the potential's cell as it was.", "In our tests the cohesive energies of 22 transition metals missed by 0.4 eV per atom on average, and a compound carries its elements' errors in proportion.", "The states at the Fermi level are averaged over about 0.1 eV.", "A label such as Pd1 counts that element's sites, in the structure's order.", "The formation energy is relative to hcp Mg, fcc Pd (ferromagnetic in r²SCAN, unlike the real metal; the moments lower that metal by about 10 meV per Pd atom) and trigonal Te."], "structure": {"cell": {"a": 4.948, "b": 5.678, "c": 7.503, "alpha": 107.66, "beta": 107.34, "gamma": 96.73}, "sites": [["Mg", "1a", 0, 0, 0], ["Pd", "2i", 0.1915, 0.9486, 0.3731], ["Pd", "2i", 0.2066, 0.4351, 0.3325], ["Pd", "2i", 0.2673, 0.6315, 0.0324], ["Pd", "2i", 0.3722, 0.8738, 0.7667], ["Te", "2i", 0.2843, 0.3659, 0.6805]], "relaxed_in": "r²SCAN", "before_relaxation": {"source": "a calculated one from the Alexandria database", "space_group": "P-1", "cell": {"a": 4.97, "b": 5.723, "c": 7.547, "alpha": 107.5, "beta": 107.19, "gamma": 96.48}, "sites": [["Mg", "1a", 0, 0, 0], ["Pd", "2i", 0.1927, 0.9485, 0.3743], ["Pd", "2i", 0.2082, 0.4347, 0.3336], ["Pd", "2i", 0.2677, 0.6311, 0.0318], ["Pd", "2i", 0.37, 0.8742, 0.7655], ["Te", "2i", 0.2837, 0.364, 0.6805]]}}, "values": {"formation_energy_eV_per_atom": -0.347, "energy_above_hull_meV_per_atom": 50, "cohesive_energy_eV_per_atom": 3.9, "band_gap_eV": 0.0, "states_at_fermi_level_per_eV_per_atom": 0.39, "unenhanced_sommerfeld_coefficient_mJ_per_K2_per_mol_of_atoms": 0.91, "density_g_per_cm3": 10.06, "volume_Å3_per_atom": 16.97, "magnetic_order": "none", "formation_energy_with_spin_orbit_eV_per_atom": -0.336, "band_gap_with_spin_orbit_eV": 0.0, "states_at_fermi_level_with_spin_orbit_per_eV_per_atom": 0.39, "dimensions_of_bonding": 3, "is_polar": false, "nearest_neighbours_Å": {"Pd–Te": 2.59, "Mg–Pd": 2.64}, "neighbours": {"Mg": "10 Pd at 2.64 to 2.95 Å", "Pd1": "2 Te at 2.63 and 2.64 Å, 1 Mg at 2.79 Å and 8 Pd at 2.80 to 3.07 Å [1 more Te at 3.37 Å]", "Pd2": "3 Te (2 at 2.68 and 1 at 2.78 Å), 1 Mg at 2.74 Å and 8 Pd at 2.85 to 3.24 Å", "Pd3": "2 Te at 2.59 and 2.65 Å, 1 Mg at 2.64 Å and 7 Pd at 2.71 to 2.97 Å", "Pd4": "2 Te at 2.71 and 3.10 Å, 9 Pd at 2.83 to 3.24 Å and 2 Mg at 2.91 and 2.95 Å [1 more Te at 3.65 Å]", "Te": "9 Pd at 2.59 to 3.10 Å"}, "lowest_mixture_of_other_formulas": [{"formula": "MgPd5Te", "space_group": "P4/mmm", "share_of_atoms": 0.636, "formation_energy_eV_per_atom": -0.465, "structure_is_from": "OQMD"}, {"formula": "Pd5Te", "space_group": "C2/m", "share_of_atoms": 0.234, "formation_energy_eV_per_atom": -0.208, "structure_is_by_analogy": true}, {"formula": "Pd3Te2", "space_group": "R32", "share_of_atoms": 0.13, "formation_energy_eV_per_atom": -0.398, "structure_is_from": "OQMD"}], "energy_above_that_mixture_meV_per_atom": 50}, "notes_on_the_results": {"notes": ["Through their 2 Te, Pd1 and Pd3 each share an edge with 1 Pd, and corners with 14 Pd (Pd–Te–Pd 59 to 163°). Through its 3 Te, Pd2 shares edges with 2 Pd, and corners with 20 Pd (Pd–Te–Pd 63 to 163°). Through its 2 Te, Pd4 shares corners with 16 Pd (Pd–Te–Pd 59 to 155°). That count leaves out Mg.", "Another structure of this formula, one from Alexandria in space group C2/m, lies 24 meV per atom below the crystal. That structure has a formation energy of −0.371 eV per atom and 16.9 Å³ per atom, and is listed with 11 atoms in its primitive cell. On its own mesh of k-points, that structure's gap is zero in r²SCAN.", "No lower state came from starting with parallel spins."]}, "run_times": {"relaxation_and_ground_state": ["The learned potential PET-MAD, first guess at the structure, which DFT may not use (11 atoms): 12 s on 4 vCPUs (AMD EPYC).", "Our DFT code, r²SCAN single point (11 atoms, 60 k-points, spin-polarised): 22 s on 4 vCPUs (AMD EPYC).", "Our DFT code, r²SCAN single point, 4 runs (11 atoms): from 6 s (210 k-points, light settings) to 39 s (560 k-points) on 16 vCPUs, summing to 94 s.", "Our DFT code, r²SCAN relaxation (11 atoms, 240 k-points, 6 steps): 16 s on 16 vCPUs (AMD EPYC).", "Our DFT code, r²SCAN single point with band energies (11 atoms, 270 k-points, bands at 700 k-points): 42 s on 16 vCPUs (Intel Xeon).", "Our DFT code, r²SCAN single point with density of states (11 atoms, 112 k-points, 896-point k-mesh for the density of states): 19 s on 16 vCPUs (Intel Xeon).", "Our DFT code, r²SCAN+SOC single point with density of states (11 atoms, 112 k-points, 896-point k-mesh for the density of states): 3.1 min on 16 vCPUs (Intel Xeon).", "Together these used 97 vCPU-minutes."]}}